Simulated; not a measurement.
{"formula": "La6RuRh", "space_group": "R-3", "property": "Bader charges", "method": {"name": "r²SCAN, with Bader's analysis of the density", "program": "our DFT code", "known_error": "In our tests on over 100 crystals, our DFT code's and VASP's mean charges of an element differed by 0.01 e in the median, and by about 0.3 e at most, in perchlorates, where our DFT code's match a calculation with all the electrons."}, "notes": ["A Bader charge is not an oxidation state: in a salt it's usually smaller, and in an alloy it also counts how the atoms share the space.", "Our own script averages the atoms' charges, and gives any maximum of the density on a bond between two like atoms of a non-metal or metalloid to those atoms.", "Electrons between the atoms, as in an electride, count as an atom's unless the density has a maximum there."], "values": {"mean_charges_e": {"La": 0.69, "Ru": -2.13, "Rh": -2.04}, "mean_basin_volumes_Å3": {"La": 35.3, "Ru": 34.3, "Rh": 34.1}}, "structure": {"cell": {"a": 6.946, "c": 20.124}, "sites": [["La", "18f", 0.0039, 0.336, 0.5843], ["Ru", "3a", 0, 0, 0], ["Rh", "3b", 0, 0, 0.5]], "relaxed_in": "r²SCAN", "starting_structure": "a calculated one from the Alexandria database"}, "ground_state": {"method": "r²SCAN", "program": "our DFT code", "energy_above_hull_meV_per_atom": 70, "magnetic_order": "none"}, "run_times": {"this_property": ["Our DFT code, r²SCAN single point with Bader charges (8 atoms, 7×7×7 k-mesh): 32 s on 4 vCPUs (AMD EPYC)."]}}